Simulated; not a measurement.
{"formula": "Mg6Pd5Sb", "space_group": "Immm", "property": "Mössbauer parameters", "of": {"nucleus": "121Sb"}, "method": {"name": "r²SCAN", "program": "dft", "known_error": "In our tests its isomer shifts missed 16 measured ones by 0.5 mm/s on average, and its quadrupole couplings missed 83 measured ones of various elements, three of them Sb's, by 10% in the median."}, "notes": ["The parameters are for atoms at rest. Velocities are for the γ ray of 37.13 keV. The coupling is eQVzz, for the ground level's tabulated quadrupole moment Q of −543 mb (Stone, IAEA, INDC(NDS)-0833, 2021).", "The isomer shift is against InSb, from the density at the nucleus by a straight line that is fitted to the measured shifts of 16 sites. In our tests that line put InSb itself at +0.47 mm/s, and not at zero. How well it ranks similar crystals hasn't been tested.", "Spin–orbit coupling is left out, which can move the gradients at and beside Sb. In our tests it moved some heavy elements' by next to nothing, and Bi's in Bi₂Se₃ by over half."], "values": {"sites": {"Sb": {"isomer_shift_mm_per_s": -0.33, "quadrupole_coupling_mm_per_s": -3.36, "Vzz_1e21_V_per_m2": 7.66, "asymmetry": 0.47, "Vzz_axis": "along c"}}}, "structure": {"cell": {"a": 4.415, "b": 6.837, "c": 13.38}, "sites": [["Mg", "4g", 0, 0.2213, 0], ["Mg", "8l", 0, 0.2652, 0.3267], ["Pd", "2b", 0, 0.5, 0.5], ["Pd", "4i", 0, 0, 0.169], ["Pd", "4j", 0.5, 0, 0.3374], ["Sb", "2c", 0.5, 0.5, 0]], "relaxed_in": "r²SCAN", "starting_structure": "a calculated one from the Alexandria database"}, "ground_state": {"method": "r²SCAN", "program": "dft", "energy_above_hull_meV_per_atom": 66, "magnetic_order": "none"}, "notes_on_the_results": {"notes": ["By Löwdin's projections, Sb's valence shell holds 1.83 s and 4.41 p electrons, of which the p orbital along the axis of Vzz holds 1.41 electrons, and the two across it 1.50 each on average. These counts move charge from anions to cations, so they compare only between sites with like neighbours, and to about 0.03 electron. In our tests an imbalance of under 0.2 electron followed the gradient poorly. In a few test crystals an s electron was worth about −19 mm/s of shift, and a p electron +1."]}, "run_times": {"this_property": ["r²SCAN single point with electric field gradients (12 atoms, 960 k-points): 16 s on 16 vCPUs (AMD EPYC).", "r²SCAN single point with electric field gradients (12 atoms, 432 k-points): 24 s on 4 vCPUs (AMD EPYC).", "r²SCAN single point (12 atoms, 432 k-points): 25 s on 4 vCPUs (AMD EPYC).", "Together these used 7.5 vCPU-minutes."]}}